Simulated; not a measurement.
{"formula": "Nb6Fe7", "space_group": "R-3m", "property": "relaxed structure and formation energy", "method": {"name": "r²SCAN", "program": "dft", "known_error": "On magnetic metals in our tests, it missed measured formation enthalpies by 0.08 eV per atom and volumes by 2% on average."}, "notes": ["A learned potential took the relaxation's first steps, and DFT finished it. No distortion of lower symmetry was looked for, except any that an order of spins or orbitals brings, so the crystal may be unstable against one.", "The hull is built from a list of measured and predicted phases of these elements, in the same method. Most of those were relaxed by a learned potential and then loosely by DFT, which in a few left the potential's cell as it was.", "In our tests the cohesive energies of 22 transition metals missed by 0.4 eV per atom on average, and a compound carries its elements' errors in proportion.", "The states at the Fermi level are averaged over about 0.1 eV.", "A label such as Nb1 counts that element's sites, in the structure's order.", "The formation energy is relative to bcc Nb and ferromagnetic bcc Fe.", "Our list of phases has no other structure of this formula, so none was compared.", "r²SCAN puts the magnetic metals Cr, Fe and Co too low in energy beside many of their compounds, so one that has been made can seem unstable, most of all where that element is among its competing phases. In our tests, the formation energies of CoSb, Co₂P, Zr₂Co, HfCo₂, FeGe, FeSi and Cr₃Si lay about 0.1 to 0.2 eV per atom above measured ones, but those of Pt's alloys with Cr or Fe (CrPt₃, FePt, FePt₃ and Fe₃Pt) lay about as far below.", "r²SCAN can give a metal moments that are too large, or that the real one lacks, and can choose the wrong order."], "structure": {"cell": {"a": 4.924, "c": 26.892}, "sites": [["Nb", "6c", 0, 0, 0.1683], ["Nb", "6c", 0, 0, 0.3491], ["Nb", "6c", 0, 0, 0.4528], ["Fe", "3a", 0, 0, 0], ["Fe", "18h", 0.1673, 0.8327, 0.9252]], "relaxed_in": "r²SCAN", "before_relaxation": {"source": "a calculated one from the Materials Project", "space_group": "R-3m", "cell": {"a": 4.884, "c": 26.281}, "sites": [["Nb", "6c", 0, 0, 0.167], ["Nb", "6c", 0, 0, 0.3462], ["Nb", "6c", 0, 0, 0.4496], ["Fe", "3a", 0, 0, 0], ["Fe", "18h", 0.1651, 0.8349, 0.9253]]}}, "values": {"formation_energy_eV_per_atom": -0.033, "energy_above_hull_meV_per_atom": 0, "cohesive_energy_eV_per_atom": 5.51, "band_gap_eV": 0.0, "states_at_fermi_level_per_eV_per_atom": 0.8, "unenhanced_sommerfeld_coefficient_mJ_per_K2_per_mol_of_atoms": 1.88, "density_g_per_cm3": 8.37, "volume_Å3_per_atom": 14.48, "magnetic_order": "antiferromagnetic", "kind_of_order_is_decided_in_this_method": true, "net_moment_μB_per_formula_unit": 0.0, "dimensions_of_bonding": 3, "is_polar": false, "nearest_neighbours_Å": {"Fe–Fe": 2.45, "Nb–Nb": 2.54, "Nb–Fe": 2.74}, "neighbours": {"Nb1": "6 Fe (3 at 2.81 and 3 at 2.89 Å) and 9 Nb (3 at 2.84, 3 at 3.10 and 3 at 3.13 Å)", "Nb2": "4 Nb (1 at 2.79 and 3 at 2.97 Å) and 12 Fe (3 at 2.82, 3 at 2.87 and 6 at 2.93 Å)", "Nb3": "8 Nb at 2.54 to 3.13 Å and 6 Fe at 2.74 Å", "Fe1": "6 Fe at 2.47 Å and 6 Nb at 2.87 Å [icosahedron]", "Fe2": "5 Fe (2 at 2.45 and 3 at 2.47 Å) and 7 Nb at 2.74 to 2.93 Å [icosahedron]"}, "lowest_mixture_of_other_formulas": [{"formula": "Nb19Fe20", "space_group": "P-3m1", "share_of_atoms": 0.833, "formation_energy_eV_per_atom": -0.028, "structure_is_from": "the Materials Project"}, {"formula": "NbFe2", "space_group": "P6_3/mmc", "share_of_atoms": 0.167, "formation_energy_eV_per_atom": -0.024, "structure_is_from": "the Materials Project"}], "energy_above_that_mixture_meV_per_atom": -6}, "notes_on_the_results": {"notes": ["The relaxed crystal is itself among the listed phases, one from the Materials Project, and the Materials Project or the COD lists a sample in its space group."]}, "run_times": {"relaxation_and_ground_state": ["r²SCAN single point, 6 runs (13 atoms): from 10 s (256 k-points, light settings) to 77 s (512 k-points, spin-polarised) on 4 vCPUs, summing to 4.1 min.", "r²SCAN single point, 15 runs (spin-polarised): from 23 s (26 atoms, 128 k-points, light settings) to 8.9 min (13 atoms, 256 k-points, light settings) on 16 vCPUs, summing to 36 min.", "r²SCAN single point, 2 runs (spin-polarised, light settings): 10 s (26 atoms, 128 k-points) and 2.9 min (13 atoms, 256 k-points) on one H100 GPU.", "r²SCAN relaxation, 3 runs (spin-polarised): from 15 s (13 atoms, 256 k-points, 6 steps) to 61 s (13 atoms, 242 k-points, 11 steps) on one H100 GPU, summing to 95 s.", "r²SCAN single point with band energies (26 atoms, 256 k-points, bands at 88 k-points, spin-polarised): 1.7 min on 16 vCPUs (AMD EPYC).", "Together these used 10 vCPU-hours and 4.6 min of an H100."]}}